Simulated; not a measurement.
{"formula": "Mg8Au3Sn2", "space_group": "Cmmm", "property": "Bader charges", "method": {"name": "r²SCAN, with Bader's analysis of the density", "program": "our DFT code", "known_error": "In our tests on over 100 crystals, our DFT code's and VASP's mean charges of an element differed by 0.01 e in the median, and by about 0.3 e at most, in perchlorates, where our DFT code's match a calculation with all the electrons."}, "notes": ["Sites are numbered by element in the order of the structure's list, and are given only where an element's atoms differ by 0.05 e or more.", "A Bader charge is not an oxidation state: in a salt it's usually smaller, and in an alloy it also counts how the atoms share the space.", "Our own script averages the atoms' charges, and gives any maximum of the density on a bond between two like atoms of a non-metal or metalloid to those atoms.", "Electrons between the atoms, as in an electride, count as an atom's unless the density has a maximum there.", "The values leave out spin–orbit coupling."], "values": {"mean_charges_e": {"Mg": 1.53, "Au": -2.32, "Sn": -2.63}, "charges_of_unlike_sites_e": {"Au1": -1.78, "Au2": -2.59}, "mean_basin_volumes_Å3": {"Mg": 7.5, "Au": 40.3, "Sn": 54.5}}, "structure": {"cell": {"a": 9.21, "b": 13.65, "c": 4.606}, "sites": [["Mg", "4i", 0, 0.1131, 0], ["Mg", "4i", 0, 0.3758, 0], ["Mg", "8q", 0.2485, 0.3808, 0.5], ["Au", "2c", 0.5, 0, 0.5], ["Au", "4g", 0.2535, 0, 0], ["Sn", "4j", 0, 0.2422, 0.5]], "relaxed_in": "r²SCAN", "starting_structure": "a calculated one from the Alexandria database"}, "ground_state": {"method": "r²SCAN", "program": "our DFT code", "energy_above_hull_meV_per_atom": 61, "magnetic_order": "none"}, "run_times": {"this_property": ["Our DFT code, r²SCAN single point with Bader charges (13 atoms, 324 k-points): 15 s on 16 vCPUs (AMD EPYC)."]}}